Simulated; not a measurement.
{"formula": "NiFe5O8", "space_group": "C2/m", "property": "effective masses", "method": {"name": "r²SCAN+U without spin–orbit coupling or phonons, as the bare bands' conductivity masses, averaged over each edge's carriers at 300 K", "program": "The DFT code and BoltzTraP2 26.3.1"}, "notes": ["A carrier's mass is the harmonic mean over directions.", "The distance to the next band is the least at one k-point, among the states within 0.1 eV of the edge.", "A density-of-states mass is that of one band with both spins which would hold as many carriers.", "The moments are held in their order, which a real crystal may have lost at 300 K. Another order, even of nearly the same energy, can halve or double a heavy mass.", "These masses can depend strongly on the U, and with the same U two codes differed by a quarter in one of our tests. Real carriers in such a crystal may hop as small polarons, which are left out.", "Coordinates of k are in the reciprocal axes of the conventional cell.", "The remaining notes are on the crystal's structure and ground state.", "In our tests on oxides, the gap in r²SCAN with a U missed measured ones by 0.5 eV on average, and was about as often too wide as too narrow.", "r²SCAN+U can choose the wrong magnetic order, or give one to a crystal that really has none.", "With a U, an order of the d orbitals can distort a crystal far more than it really does."], "caution": "Some of these results are doubtful; see the notes after them.", "structure": {"cell": {"a": 10.283, "b": 5.962, "c": 5.895, "beta": 124.98}, "sites": [["Ni", "2a", 0, 0, 0], ["Fe", "2c", 0, 0, 0.5], ["Fe", "4f", 0.25, 0.25, 0.5], ["Fe", "4i", 0.38, 0, 0.1292], ["O", "4i", 0.2468, 0, 0.2603], ["O", "4i", 0.2522, 0, 0.7374], ["O", "8j", 0.0107, 0.244, 0.2602]], "relaxed_in": "r²SCAN+U (U = 2.4 eV on Ni and 2.5 eV on Fe)", "starting_structure": "a calculated one from the Materials Project"}, "values": {"electron_mass_mₑ": 2.5, "electron_masses_by_direction_mₑ": {"along b": 1.1, "at 2° from c": 3.8, "at 2° from the normal to the bc plane": 18}, "electron_density_of_states_mass_mₑ": 2.1, "effective_density_of_conduction_states_at_300_K_per_cm3": 7.7e+19, "conduction_bottom_at": "Γ", "distance_to_the_next_conduction_band_of_its_spin_eV": 0.18, "distance_to_the_conduction_bottom_of_the_other_spin_eV": 0.7, "hole_mass_mₑ": 3.1, "hole_masses_by_direction_mₑ": {"at 10° from the normal to the bc plane": 1.8, "along b": 4.7, "at 10° from c": 4.9}, "hole_density_of_states_mass_mₑ": 1.9, "effective_density_of_valence_states_at_300_K_per_cm3": 6.8e+19, "valence_top_at": "zone-boundary point k = (1, 0, 0)", "distance_to_the_next_valence_band_of_its_spin_eV": 2.06, "distance_to_the_valence_top_of_the_other_spin_eV": 0.99}, "ground_state": {"method": "r²SCAN+U", "program": "dft", "energy_above_hull_meV_per_atom": 0, "magnetic_order": "ferrimagnetic"}, "notes_on_the_results": {"notes": ["The gap of these bands, 0.44 eV, is well under HSE06's, 0.79, but HSE06 can overstate the gaps of such compounds, so either may be the nearer.", "The real crystal may be a metal, without these band edges.", "The remaining notes are on the crystal's structure and ground state.", "The crystal's relaxation began in space group R-3m with 14 atoms in the primitive cell, and didn't keep that symmetry."], "on_the_method": {"known_error": "We have no test on magnets or on bands as narrow as its holes', whose masses depend strongly on the functional and the U, and whose real carriers often hop as small polarons."}}, "run_times": {"this_property": ["r²SCAN+U single point with band energies, 5 runs (14 atoms, 294 k-points, spin-polarised): from 18 s (bands at 100 k-points) to 78 s (bands at 320 k-points) on 16 vCPUs, summing to 3.5 min.", "BoltzTraP2, band interpolation and Boltzmann transport (14 atoms, 4 bands, 582 irreducible k-points): 8 s on 4 vCPUs (AMD EPYC).", "Together these used 56 vCPU-minutes."]}}